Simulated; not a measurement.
{"series": "Core levels after adsorption of compounds of Mo on bare TiN(100)", "what_changes": "the ligands", "about": "These values are gathered from the members' own records, and the series may have further members that aren't given here. A pair of members is compared in the methods that have both. The methods disagree on it if two put it in opposite orders, each by more than any stated margin, and it's otherwise too close to tell if one is within that margin. Signs are counted likewise. A percentage is null where the mean size is within the margin. Agreement between methods doesn't show that they're right.", "quantities": [{"quantity": "Mo 3d5/2 binding energy from the Fermi level, in eV", "methods_and_checks": ["Plane-wave PAW DFT in VASP 6.6.1, as the difference of total energies with and without a core hole, corrected on a surface for the hole's periodic images. Each functional takes the same structure, which r²SCAN+rVV10 in our DFT code relaxed, mostly from a learned potential's proposal. Each element's binding energies are tied to one measured line, so the functionals' agreement on their size shows little, and it's their changes between members that test them. The runs have a frozen core, and on our test molecules r²SCAN's 2p shifts of Al, Si, P and S were on average 6 to 7% larger than all-electron PySCF's, by up to 0.6 eV, and some metals' were off by as large a share or more. A small shift whose initial- and final-state parts nearly cancel can be off by a larger one. A member with unlike atoms of an element gives the sort that its note names. Unless the quantity names an element, that atom can be of another element from one member to the next, as the one that binds comes first. Outside metals each face has its own zero, its vacuum level, so a change of binding energy between faces includes that of their potentials, and spectra wouldn't show it as it stands. Members can differ in their site and coverage, and their own records have the known errors."], "members": [{"member": "MoO2Cl2", "note": "3d5/2 of Mo in MoO2Cl2, bonded to 2 O and 2 Cl, and to N of the surface; its sort is unchecked against measurements", "r²SCAN": 229.16, "RPBE": 229.1, "PBEsol": 229.11}, {"member": "MoOCl4", "note": "3d5/2 of Mo in MoOCl4, bonded to O and 4 Cl, and to N of the surface; its own record has a doubt; its sort is unchecked against measurements", "r²SCAN": 228.74, "RPBE": 228.68, "PBEsol": 228.68}, {"member": "MoCl5", "note": "3d5/2 of Mo in MoCl5, bonded to 5 Cl, and to N of the surface; its own record has a doubt; its sort is unchecked against measurements", "r²SCAN": 228.66, "RPBE": 228.47, "PBEsol": 228.48}, {"member": "MoF6", "note": "3d5/2 of Mo in MoF6, bonded to 6 F, and to N of the surface; its sort is unchecked against measurements", "r²SCAN": 230.12, "RPBE": 230.05, "PBEsol": 230.08}, {"member": "Mo(CO)6", "note": "", "r²SCAN": 228.78, "RPBE": 228.69, "PBEsol": 228.61}], "agreement": {"margin": 0.1, "all methods": {"on_each_member's_sign": {"agree": 5, "disagree": 0}, "on_each_pair's_order": {"agree": 8, "disagree": 0, "too_close_to_tell": 2}}, "RPBE against r²SCAN": {"on_each_member's_sign": {"agree": 5, "disagree": 0}, "on_each_pair's_order": {"agree": 8, "disagree": 0, "too_close_to_tell": 2}, "mean_difference": -0.094, "mean_absolute_difference_as_percent_of_the_mean_size": 0.0, "mean_absolute_difference_in_changes_between_members_as_percent_of_their_mean_size": 8.7}, "PBEsol against r²SCAN": {"on_each_member's_sign": {"agree": 5, "disagree": 0}, "on_each_pair's_order": {"agree": 8, "disagree": 0, "too_close_to_tell": 2}, "mean_difference": -0.1, "mean_absolute_difference_as_percent_of_the_mean_size": 0.0, "mean_absolute_difference_in_changes_between_members_as_percent_of_their_mean_size": 12.0}}}, {"quantity": "shift of the named atom's line from the free molecule's, in eV", "methods_and_checks": ["Plane-wave PAW DFT in VASP 6.6.1, as the difference of total energies with and without a core hole, corrected on a surface for the hole's periodic images. Each functional takes the same structure, which r²SCAN+rVV10 in our DFT code relaxed, mostly from a learned potential's proposal. Each element's binding energies are tied to one measured line, so the functionals' agreement on their size shows little, and it's their changes between members that test them. The runs have a frozen core, and on our test molecules r²SCAN's 2p shifts of Al, Si, P and S were on average 6 to 7% larger than all-electron PySCF's, by up to 0.6 eV, and some metals' were off by as large a share or more. A small shift whose initial- and final-state parts nearly cancel can be off by a larger one. A member with unlike atoms of an element gives the sort that its note names. Unless the quantity names an element, that atom can be of another element from one member to the next, as the one that binds comes first. Outside metals each face has its own zero, its vacuum level, so a change of binding energy between faces includes that of their potentials, and spectra wouldn't show it as it stands. Members can differ in their site and coverage, and their own records have the known errors."], "members": [{"member": "MoO2Cl2", "note": "3d5/2 of Mo in MoO2Cl2, bonded to 2 O and 2 Cl, and to N of the surface; counted from free MoO2Cl2's Mo bonded to 2 O and 2 Cl; its sort is unchecked against measurements", "r²SCAN": -7.75, "RPBE": -7.42, "PBEsol": -7.12}, {"member": "MoOCl4", "note": "3d5/2 of Mo in MoOCl4, bonded to O and 4 Cl, and to N of the surface; counted from free MoOCl4's Mo bonded to O and 4 Cl; its own record has a doubt; its sort is unchecked against measurements", "r²SCAN": -8.63, "RPBE": -8.25, "PBEsol": -7.94}, {"member": "MoF6", "note": "3d5/2 of Mo in MoF6, bonded to 6 F, and to N of the surface; counted from free MoF6's Mo bonded to 6 F; its sort is unchecked against measurements", "r²SCAN": -10.85, "RPBE": -10.25, "PBEsol": -9.93}, {"member": "Mo(CO)6", "note": "", "r²SCAN": -3.36, "RPBE": -3.39, "PBEsol": -3.28}], "agreement": {"margin": 0.1, "all methods": {"on_each_member's_sign": {"agree": 4, "disagree": 0}, "on_each_pair's_order": {"agree": 6, "disagree": 0}}, "RPBE against r²SCAN": {"on_each_member's_sign": {"agree": 4, "disagree": 0}, "on_each_pair's_order": {"agree": 6, "disagree": 0}, "mean_difference": 0.32, "mean_absolute_difference_as_percent_of_the_mean_size": 4.4, "mean_absolute_difference_in_changes_between_members_as_percent_of_their_mean_size": 8.3}, "PBEsol against r²SCAN": {"on_each_member's_sign": {"agree": 4, "disagree": 0}, "on_each_pair's_order": {"agree": 6, "disagree": 0}, "mean_difference": 0.58, "mean_absolute_difference_as_percent_of_the_mean_size": 7.6, "mean_absolute_difference_in_changes_between_members_as_percent_of_their_mean_size": 11.0}}}, {"quantity": "Cl 2p3/2 binding energy from the Fermi level, in eV", "methods_and_checks": ["Plane-wave PAW DFT in VASP 6.6.1, as the difference of total energies with and without a core hole, corrected on a surface for the hole's periodic images. Each functional takes the same structure, which r²SCAN+rVV10 in our DFT code relaxed, mostly from a learned potential's proposal. Each element's binding energies are tied to one measured line, so the functionals' agreement on their size shows little, and it's their changes between members that test them. The runs have a frozen core, and on our test molecules r²SCAN's 2p shifts of Al, Si, P and S were on average 6 to 7% larger than all-electron PySCF's, by up to 0.6 eV, and some metals' were off by as large a share or more. A small shift whose initial- and final-state parts nearly cancel can be off by a larger one. A member with unlike atoms of an element gives the sort that its note names. Unless the quantity names an element, that atom can be of another element from one member to the next, as the one that binds comes first. Outside metals each face has its own zero, its vacuum level, so a change of binding energy between faces includes that of their potentials, and spectra wouldn't show it as it stands. Members can differ in their site and coverage, and their own records have the known errors."], "members": [{"member": "MoO2Cl2", "note": "2p3/2 of Cl in MoO2Cl2, bonded to Mo, and to Ti of the surface; its sort is unchecked against measurements", "r²SCAN": 198.96, "RPBE": 198.93, "PBEsol": 198.95}, {"member": "MoOCl4", "note": "2p3/2 of Cl in MoOCl4, bonded to Mo, and to Ti of the surface; its own record has a doubt; its sort is unchecked against measurements", "r²SCAN": 198.75, "RPBE": 198.78, "PBEsol": 198.81}, {"member": "MoCl5", "note": "2p3/2 of Cl in MoCl5, bonded to Mo, and to Ti of the surface; its sort is unchecked against measurements", "r²SCAN": 198.85, "RPBE": 198.83, "PBEsol": 198.83}], "agreement": {"margin": 0.1, "all methods": {"on_each_member's_sign": {"agree": 3, "disagree": 0}, "on_each_pair's_order": {"agree": 1, "disagree": 0, "too_close_to_tell": 2}}, "RPBE against r²SCAN": {"on_each_member's_sign": {"agree": 3, "disagree": 0}, "on_each_pair's_order": {"agree": 1, "disagree": 0, "too_close_to_tell": 2}, "mean_difference": -0.00667, "mean_absolute_difference_as_percent_of_the_mean_size": 0.0, "mean_absolute_difference_in_changes_between_members_as_percent_of_their_mean_size": 28.6}, "PBEsol against r²SCAN": {"on_each_member's_sign": {"agree": 3, "disagree": 0}, "on_each_pair's_order": {"agree": 2, "disagree": 0, "too_close_to_tell": 1}, "mean_difference": 0.01, "mean_absolute_difference_as_percent_of_the_mean_size": 0.0, "mean_absolute_difference_in_changes_between_members_as_percent_of_their_mean_size": 38.1}}}, {"quantity": "O 1s binding energy from the Fermi level, in eV", "methods_and_checks": ["Plane-wave PAW DFT in VASP 6.6.1, as the difference of total energies with and without a core hole, corrected on a surface for the hole's periodic images. Each functional takes the same structure, which r²SCAN+rVV10 in our DFT code relaxed, mostly from a learned potential's proposal. Each element's binding energies are tied to one measured line, so the functionals' agreement on their size shows little, and it's their changes between members that test them. The runs have a frozen core, and on our test molecules r²SCAN's 2p shifts of Al, Si, P and S were on average 6 to 7% larger than all-electron PySCF's, by up to 0.6 eV, and some metals' were off by as large a share or more. A small shift whose initial- and final-state parts nearly cancel can be off by a larger one. A member with unlike atoms of an element gives the sort that its note names. Unless the quantity names an element, that atom can be of another element from one member to the next, as the one that binds comes first. Outside metals each face has its own zero, its vacuum level, so a change of binding energy between faces includes that of their potentials, and spectra wouldn't show it as it stands. Members can differ in their site and coverage, and their own records have the known errors."], "members": [{"member": "MoO2Cl2", "note": "1s of O in MoO2Cl2, bonded to Mo, and to Ti of the surface; its sort is unchecked against measurements", "r²SCAN": 529.84, "RPBE": 529.85, "PBEsol": 530.02}, {"member": "MoOCl4", "note": "1s of O in MoOCl4, bonded to Mo, and to Ti of the surface; its own record has a doubt; its sort is unchecked against measurements", "r²SCAN": 529.46, "RPBE": 529.5, "PBEsol": 529.68}, {"member": "Mo(CO)6", "note": "", "r²SCAN": 533.01, "RPBE": 532.85, "PBEsol": 532.97}], "agreement": {"margin": 0.1, "all methods": {"on_each_member's_sign": {"agree": 3, "disagree": 0}, "on_each_pair's_order": {"agree": 3, "disagree": 0}}, "RPBE against r²SCAN": {"on_each_member's_sign": {"agree": 3, "disagree": 0}, "on_each_pair's_order": {"agree": 3, "disagree": 0}, "mean_difference": -0.0367, "mean_absolute_difference_as_percent_of_the_mean_size": 0.0, "mean_absolute_difference_in_changes_between_members_as_percent_of_their_mean_size": 5.6}, "PBEsol against r²SCAN": {"on_each_member's_sign": {"agree": 3, "disagree": 0}, "on_each_pair's_order": {"agree": 3, "disagree": 0}, "mean_difference": 0.12, "mean_absolute_difference_as_percent_of_the_mean_size": 0.0, "mean_absolute_difference_in_changes_between_members_as_percent_of_their_mean_size": 7.3}}}, {"quantity": "shift from the substrate's own line, of a surface atom that the species has changed, in eV", "methods_and_checks": ["Plane-wave PAW DFT in VASP 6.6.1, as the difference of total energies with and without a core hole, corrected on a surface for the hole's periodic images. Each functional takes the same structure, which r²SCAN+rVV10 in our DFT code relaxed, mostly from a learned potential's proposal. Each element's binding energies are tied to one measured line, so the functionals' agreement on their size shows little, and it's their changes between members that test them. The runs have a frozen core, and on our test molecules r²SCAN's 2p shifts of Al, Si, P and S were on average 6 to 7% larger than all-electron PySCF's, by up to 0.6 eV, and some metals' were off by as large a share or more. A small shift whose initial- and final-state parts nearly cancel can be off by a larger one. A member with unlike atoms of an element gives the sort that its note names. Unless the quantity names an element, that atom can be of another element from one member to the next, as the one that binds comes first. Outside metals each face has its own zero, its vacuum level, so a change of binding energy between faces includes that of their potentials, and spectra wouldn't show it as it stands. Members can differ in their site and coverage, and their own records have the known errors."], "members": [{"member": "MoO2Cl2", "note": "2p3/2 of surface Ti bonded to 5 N, and to O of the species; its sort is unchecked against measurements", "r²SCAN": 0.44, "RPBE": 0.37, "PBEsol": 0.36}, {"member": "MoF6", "note": "2p3/2 of surface Ti bonded to 5 N, and to F of the species; its sort is unchecked against measurements", "r²SCAN": 0.24, "RPBE": 0.2, "PBEsol": 0.19}, {"member": "Mo(CO)6", "note": "2p3/2 of surface Ti bonded to 5 N, and to O of the species; its sort is unchecked against measurements", "r²SCAN": 0.21, "RPBE": 0.16, "PBEsol": 0.16}], "agreement": {"margin": 0.1, "all methods": {"on_each_member's_sign": {"agree": 3, "disagree": 0}, "on_each_pair's_order": {"agree": 2, "disagree": 0, "too_close_to_tell": 1}}, "RPBE against r²SCAN": {"on_each_member's_sign": {"agree": 3, "disagree": 0}, "on_each_pair's_order": {"agree": 2, "disagree": 0, "too_close_to_tell": 1}, "mean_difference": -0.0533, "mean_absolute_difference_as_percent_of_the_mean_size": 18.0, "mean_absolute_difference_in_changes_between_members_as_percent_of_their_mean_size": 13.0}, "PBEsol against r²SCAN": {"on_each_member's_sign": {"agree": 3, "disagree": 0}, "on_each_pair's_order": {"agree": 2, "disagree": 0, "too_close_to_tell": 1}, "mean_difference": -0.06, "mean_absolute_difference_as_percent_of_the_mean_size": 20.2, "mean_absolute_difference_in_changes_between_members_as_percent_of_their_mean_size": 13.0}}}]}